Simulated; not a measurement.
{"formula": "Zr4RhCu", "space_group": "P4/mmm", "property": "orbital make-up of the electronic states", "method": {"name": "r²SCAN, with Löwdin's projections of the states", "program": "our DFT code", "known_error": "In our tests on 61 crystals, our DFT code and VASP agreed within 0.05 eV on a centre and 1 point on a share nine times in ten, but another choice of orbitals often changes a share by 10 to 60% of itself, and typically moves a centre by 0.1 eV, or by 0.3 for an early metal's d and 0.7 for a metal's p."}, "notes": ["Our DFT code projects the states on free atoms' orbitals, made orthogonal by Löwdin's method, and our own script averages over energy, so counts and shares are approximate.", "A shell's centre is the mean energy of the middle 80% of its filled states, over all its element's atoms, and its marks are the means around their 10% and 90% points. Its count includes its share of the bonds, so a formally empty shell has one too.", "Energies are from the Fermi level, and states are counted down to −12 eV, or −17 for Zr 4d. A shell may have gaps between its marks, so its centre is a mean and needn't be a level. Weight in a distant band can pull a mark far out, and the centre too.", "Densities of states are of both spins, and are converged to about 5%, except beside narrow peaks and in dips. Those at the Fermi level are averaged over about 0.1 eV, so beside a steep edge they take in its tail.", "The rest of the states lies in shells that aren't named, such as most elements' outer s, or in no orbital, as between the atoms. Most metals' empty p shells aren't projected on, so their neighbours' counts and shares take in part of that weight."], "caution": "The crystal's structure or ground state is in some doubt; see the notes after the results.", "structure": {"cell": {"a": 3.271, "c": 10.874}, "sites": [["Zr", "2g", 0, 0, 0.3432], ["Zr", "2h", 0.5, 0.5, 0.1513], ["Rh", "1a", 0, 0, 0], ["Cu", "1d", 0.5, 0.5, 0.5]], "relaxed_in": "r²SCAN", "starting_structure": "a calculated one from the Open Quantum Materials Database"}, "values": {"filled_shells": {"Zr 4d": {"electrons_per_atom": 3.1, "centre_eV": -1.7, "lower_mark_eV": -3.8, "upper_mark_eV": -0.4}, "Rh 4d": {"electrons_per_atom": 8.3, "centre_eV": -3.06, "lower_mark_eV": -4.1, "upper_mark_eV": -1.3}, "Cu 3d": {"electrons_per_atom": 9.7, "centre_eV": -3.3, "lower_mark_eV": -3.7, "upper_mark_eV": -2.4}}, "states_at_the_fermi_level_per_eV_per_atom": 0.61, "mean_states_per_eV_per_atom_in_ranges_from_the_fermi_level": {"−1.5 to 0 eV": 1.02, "−0.3 to 0 eV": 0.68, "0 to 0.3 eV": 0.62, "0 to 1.5 eV": 0.85}, "shares_at_the_fermi_level_percent": {"Zr 4d": 61, "Rh 4d": 17, "Cu 3d": 3, "the rest": 19}, "states_at_the_fermi_level_per_eV_per_atom_of_its_element": {"Zr 4d": 0.55, "Rh 4d": 0.62, "Cu 3d": 0.099}}, "ground_state": {"method": "r²SCAN", "program": "our DFT code", "energy_above_hull_meV_per_atom": 25, "magnetic_order": "none"}, "notes_on_the_results": {"notes": ["Within 1.5 eV of the Fermi level the density of states, per eV and atom and averaged over about 0.1 eV, is highest (1.54) at the upper end of that range. Within 1.5 eV of the Fermi level it is lowest (0.61) at the Fermi level.", "The remaining notes are on the crystal's structure and ground state.", "The crystal lies 25 meV per atom above another structure of this formula, one from our own calculations in space group P4/nbm."]}, "run_times": {"this_property": ["Our DFT code, r²SCAN single point with density of states (6 atoms, 484 k-points, 2,400-point k-mesh for the density of states): 53 s on 4 vCPUs (Intel Xeon)."]}}